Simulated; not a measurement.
{"formula": "La2RuPt3Ga4", "space_group": "P-4m2", "property": "electric field gradients and quadrupole couplings", "method": {"name": "r²SCAN", "program": "dft", "known_error": "These runs use's own PAW data, which differ from the ground state's."}, "notes": ["The gradients are for atoms at rest. Vzz is the tensor's principal value of largest size. A coupling is the size of eQVzz/h, for the isotope's tabulated quadrupole moment Q (Stone, IAEA, INDC(NDS)-0833, 2021). A site's number counts its element's sites in the structure's order.", "Spin–orbit coupling is left out, which can move the gradients at and beside Pt. In our tests it moved some heavy elements' by next to nothing, and Bi's in Bi₂Se₃ by over half."], "caution": "Some of these results are doubtful; see the notes after them.", "values": {"sites": {"La": {"Vzz_1e21_V_per_m2": 1.83, "asymmetry": 0.15, "isotope": "139La", "quadrupole_coupling_size_MHz": 9.11, "highest_NQR_line_MHz": 1.95}, "Ru": {"Vzz_1e21_V_per_m2": 6.11, "asymmetry": 0.0, "isotope": "101Ru", "quadrupole_coupling_size_MHz": 68.0, "highest_NQR_line_MHz": 20.4}, "Pt1": {"Vzz_1e21_V_per_m2": 27.9, "asymmetry": 0.0, "Vzz_axis": "along c"}, "Pt2": {"Vzz_1e21_V_per_m2": -6.66, "asymmetry": 0.16, "Vzz_axis": "along c (towards a neighbouring Ga)"}, "Ga1": {"Vzz_1e21_V_per_m2": -1.17, "asymmetry": 0.0, "isotope": "69Ga", "quadrupole_coupling_size_MHz": 4.85, "highest_NQR_line_MHz": 2.42}, "Ga2": {"Vzz_1e21_V_per_m2": -1.26, "asymmetry": 0.0, "isotope": "69Ga", "quadrupole_coupling_size_MHz": 5.23, "highest_NQR_line_MHz": 2.61}, "Ga3": {"Vzz_1e21_V_per_m2": -2.52, "asymmetry": 0.81, "isotope": "69Ga", "quadrupole_coupling_size_MHz": 10.4, "highest_NQR_line_MHz": 5.76}}}, "structure": {"cell": {"a": 4.359, "c": 10.151}, "sites": [["La", "2g", 0, 0.5, 0.2421], ["Ru", "1a", 0, 0, 0], ["Pt", "1b", 0.5, 0.5, 0], ["Pt", "2g", 0, 0.5, 0.63], ["Ga", "1c", 0.5, 0.5, 0.5], ["Ga", "1d", 0, 0, 0.5], ["Ga", "2g", 0, 0.5, 0.8776]], "relaxed_in": "r²SCAN", "starting_structure": "a calculated one from the Alexandria database"}, "ground_state": {"method": "r²SCAN", "program": "dft", "energy_above_hull_meV_per_atom": 0, "magnetic_order": "none"}, "notes_on_the_results": {"notes": ["At Pt2, a coarser mesh of k-points changes the gradient by 5%.", "By Löwdin's projections in the DFT code, Pt1's d orbitals hold 8.95 electrons, and dxy + dx²−y² − (dxz + dyz)/2 − dz² is −0.11, with z along the axis of Vzz; Pt2's d orbitals hold 9.00 electrons, and dxy + dx²−y² − (dxz + dyz)/2 − dz² is −0.02, with z along the axis of Vzz. These counts move charge from anions to cations, so they compare only between sites with like neighbours, and to about 0.03 electron. A positive imbalance makes Vzz more positive, but uneven p orbitals, which aren't counted, often outweigh it.", "The gradient at Pt1 and Pt2 is what is left of large parts that cancel.", "At La, Ru, Ga1, Ga2 and Ga3, a coarser mesh of k-points may change the gradient by up to a quarter, or by 0.04 × 10²¹ V/m² where it is small.", "We haven't compared a gradient at Pt1 and Pt2 with measurement, so the known error doesn't cover it.", "Where the asymmetry is near 1, Vzz's sign and axis say little."]}, "run_times": {"this_property": ["r²SCAN single point with electric field gradients (10 atoms, 2,028 k-points): 2.6 min on 4 vCPUs (Intel Xeon).", "r²SCAN single point with electric field gradients on a coarser k-mesh as a check (10 atoms, 968 k-points): 83 s on 4 vCPUs (Intel Xeon).", "r²SCAN single point (10 atoms, 486 k-points): 42 s on 4 vCPUs (AMD EPYC).", "Together these used 19 vCPU-minutes."]}}